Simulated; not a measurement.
{"step": "Ir(EtCp)(cod)* → Ir(cyclo[C(CHCH3)CHCHCHCH])(cod)* + H*", "covered_by": "O*, 12 in the cell, or 7.4 a nm²", "abbreviations": {"EtCp": "ethylcyclopentadienyl, C7H9", "cod": "1,5-cyclooctadiene, C8H12"}, "face": "Ir(111)", "about": "Part of a network of reactions for the thermal atomic layer deposition of Ir on itself. The slab was cut from the crystal at rev-vdW-DF2's lattice (a = 3.859 Å), and is 11.1 Å thick, with its lowest 67% of atoms held. In rev-vdW-DF2's tests of this slab with Cl, CO and an adatom, a finer k-mesh than the energies' moved an energy of adsorption by up to 0.02 eV (1.0%), a wider cell (where the site was the same) by 0.05 eV (2.3%), and more held layers by 0.06 eV (2.9%), where the percentages are of those energies' mean size.", "method": "Plane-wave PAW DFT in our DFT code. rev-vdW-DF2 made the structures and vibrations, from starts that learned potentials proposed, and r²SCAN+rVV10, optB88-vdW and RPBE are single points on those structures. optB88-vdW is close kin to rev-vdW-DF2, so their agreement shows little. RPBE has no dispersion, so it binds large fragments too weakly, to the slab and to each other. A star marks what is adsorbed. Energies are electronic, with no zero-point energy unless they say so. PET-MAD ran with D3 dispersion. The slab is Ir150, with its lowest 100 atoms held, in a cell of 1.61 nm² by 32.5 Å, with a dipole correction. Its k-mesh is 2×2 shifted for structures and 3×3 shifted for energies, which are extrapolated from a Gaussian smearing of 0.2 eV. Each energy had a search for lower electronic states. rev-vdW-DF2's also tested for a magnet, and the other methods have spin only where it found one. In a bond or a structure the slab's atoms are marked (s) and the layer's (l), and z is from the slab's highest atom under the layer alone. Atoms count as bonded within 1.22 times the sum of their covalent radii plus 0.1 Å, and hollows of different stacking aren't told apart. Wavenumbers are with the slab held still, so by the reduced mass the stretch of a bond to one of its atoms is too low, by up to about half where that atom is much the lighter. The layer is held still too, so the stretch of a heavy atom's bond to one of its light atoms can be several times too low. The layer's copies are spectators, and whatever the equation names is added to them. Every structure has that same count, which stay whole on the slab but are arranged anew, and its energy is taken against the layer alone, as its own search arranged it, which needn't be the lowest way. What is added can squeeze the spectators into the rest of a small cell, which can cost more than on a wide face at this coverage. Only a metal atom that is added, bare or in a complex, may bond to spectators, and not if one of its ligands is their like. Any other bond to one counts as another species, and so as another step. Whether such a layer would form, or last at a process's temperature, isn't tested here. Each reactant and product is at its lowest found, in a cell of its own with the whole layer. But Ir(EtCp)(cod)* was sought by landing the free molecule, so a lower form may lie behind a barrier. A path may pass through such a form, and the values still count from the given one.", "the_layer_alone_in_rev-vdW-DF2": {"copies_by_their_bonds": {"O to 3 Ir": 12}}, "search": "The learned potential PET-MAD began 18 scans and 40 guesses with the bonds half made, tried tops in 64 further arrangements of the spectators, and refined the lowest. DFT tried 3 of its lowest paths, and a lower one may exist. Moves between sites, of the spectators too, are taken to be faster than the step.", "known_errors": ["Against 15 barriers of small molecules on Ru, Rh, Ir and NiAl, derived from measurements (three are those of functionals that match molecular beams, one of them RPBE), the mean absolute error was 0.41 eV (46% of the mean size) in rev-vdW-DF2, 0.50 (55%) in r²SCAN+rVV10, 0.35 (39%) in optB88-vdW and 0.16 (18%) in RPBE. On average rev-vdW-DF2 put the 7 from the gas 0.56 eV (77%) too low, the 5 splittings on the surface 0.29 eV (31%) too low and the 3 recombinations 0.28 eV (22%) too high. In rev-vdW-DF2, 29 differences between them of over 0.2 eV (0.87 on average) were 58% off, and 86% had the right sign. So rev-vdW-DF2 missed our pass mark (0.2 eV and 25%, with differences under 50% off and 85% right in sign). RPBE met it. Trends between faces are barely tested. No measured case had a halogen, a precursor or a large ligand, or was on Mo or a silicide.", "In all 26 whole reactions that were checked against tabulated enthalpies (of metal halides, carbonyls and RuO₄), all four methods put the way from the gaseous precursor to the film too far uphill, by a mean 1.6 to 1.9 eV a molecule (47% to 57% of the mean size). Their spread doesn't show this error, and how it's shared among the steps is unknown.", "That check is of clean faces. Among spectators only two values were checked, water's binding among O on Ru and CO's barrier to burning among O on Rh (with 0.44 of a layer, against the measured 0.5), and the mean absolute error was 0.18 eV (20% of the mean size) in rev-vdW-DF2, 0.33 (37%) in r²SCAN+rVV10, 0.18 (21%) in optB88-vdW and 0.27 (30%) in RPBE. These are too few for a pass.", "A lower arrangement may exist. A fragment that is no step's reactant has seldom had such a start.", "Of 161 random states and tops on covered faces, a search twice as long from another seed found one lower by over 0.1 eV for 29 (18%), by 1.12 eV at most, and only a higher one for 25. It found one for 1 of the 2 that had none.", "In 14 random cases with no spin in the narrower cells, VASP's r²SCAN+rVV10 gave the saddles' heights over their two ends within 0.008 eV of this program's on average (1.0% of their mean size), and 0.04 eV at worst."], "outcome": "The top is a saddle that was converged on DFT's forces, with a negative curvature along its mode. DFT relaxations from its two sides gave the structures before and after it. Those could stop at 0.05 eV/Å, so either may be a shelf and no true minimum.", "top_above_the_reactants_eV": {"covered": {"rev-vdW-DF2": 1.29, "r²SCAN+rVV10": 1.29, "optB88-vdW": 1.32, "RPBE": 1.38, "range": "0.09 eV, 7% of their mean size (0.03 eV without RPBE)"}, "clean": {"rev-vdW-DF2": 0.54, "r²SCAN+rVV10": 0.43, "optB88-vdW": 0.67, "RPBE": 1.11}}, "top_above_the_free_molecule_eV": {"covered": {"rev-vdW-DF2": -0.06, "r²SCAN+rVV10": -0.33, "optB88-vdW": -0.31, "RPBE": 1.67, "range": "2.00 eV, 338% of their mean size (0.27 eV without RPBE)", "signs": "differ, but only by RPBE's"}, "clean": {"rev-vdW-DF2": -0.8, "r²SCAN+rVV10": -1.22, "optB88-vdW": -0.79, "RPBE": 1.36}}, "rise_of_the_top_from_the_clean_face_eV": {"rev-vdW-DF2": 0.74, "r²SCAN+rVV10": 0.9, "optB88-vdW": 0.48, "RPBE": 0.32, "range": "0.58 eV, 95% of their mean size (0.42 eV without RPBE)", "signs": "agree"}, "rates": {"about": "By transition-state theory, at kT/h over the highest in free energy of the top and the two sides, with no tunnelling, diffusion or count of equivalent paths. Where two fragments meet, a constant is per site, and is to be multiplied by both coverages. The adsorbate's atoms vibrate harmonically on a rigid slab, with imaginary modes and those under 50 cm⁻¹ raised to that, which understates the entropy of what is loosely bound. They leave out the layer's own vibrations and the entropy of its arrangements. The products apart have no energy here, so no rise to them is counted.", "°C": [200, 300, 400], "forward": {"rev-vdW-DF2_zero_point_change_to_the_top_eV": -0.16, "rev-vdW-DF2_prefactor_over_the_top_at_300_°C_per_s": "2.7e+12", "log10_rate_constant_per_s": {"rev-vdW-DF2": [0.3, 2.5, 4.0], "r²SCAN+rVV10": [0.3, 2.5, 4.0], "optB88-vdW": [0.0, 2.2, 3.8], "RPBE": [-0.7, 1.7, 3.3], "range": [1.0, 0.8, 0.7], "range_without_RPBE": [0.3, 0.3, 0.2]}}, "from_the_gas": {"about": "Of an ideal gas that is trapped at every collision, and then either leaves or takes this step, on 15 sites a nm². It assumes a free way to where the path begins, which may be a ready hole in the layer, so the real chance may be orders of magnitude lower.", "collisions_per_site_and_s_at_10_Pa": [4100.0, 3700.0, 3400.0], "log10_chance_per_collision_if_the_way_in_is_free": {"rev-vdW-DF2": [-3.7, -3.8, -3.9], "r²SCAN+rVV10": [-0.9, -1.5, -1.9], "optB88-vdW": [-1.0, -1.6, -2.0], "RPBE": [-22.1, -19.1, -16.9], "range": [21.2, 17.6, 15.0], "range_without_RPBE": [2.8, 2.3, 2.0]}}}, "in_rev-vdW-DF2": {"apart": {"Ir(EtCp)(cod)*": "no bond to the slab"}, "along_the_path": {"before": {"eV_against_the_top_on_the_structures_mesh": -1.19, "parting_C6–H8_Å": 1.1, "bonded": "it lies clear of the slab"}, "top": {"eV_against_the_top_on_the_structures_mesh": 0.0, "parting_C6–H8_Å": 1.74, "bonded": "H to 1 Ir"}, "after": {"eV_against_the_top_on_the_structures_mesh": -0.6, "parting_C6–H8_Å": 2.99, "bonded": "H to 1 Ir"}}, "at_the_top": {"bonds_to_the_slab_Å": {"H8–Ir(s)": [1.72]}, "own_bonds_Å": {"C2–C6": 1.49, "Ir1–C9": 2.39, "C6–C9": 1.42, "Ir1–C10": 2.33, "C9–C10": 1.45, "Ir1–C12": 2.25, "C10–C12": 1.42, "Ir1–C14": 2.19, "C12–C14": 1.45, "Ir1–C16": 2.22, "C9–C16": 1.45, "C14–C16": 1.43, "Ir1–C18": 2.19, "Ir1–C20": 2.17, "C18–C20": 1.42, "C20–C22": 1.51, "C22–C25": 1.54, "Ir1–C28": 2.12, "C25–C28": 1.53, "Ir1–C30": 2.1, "C28–C30": 1.44, "C30–C32": 1.51, "C18–C35": 1.52, "C32–C35": 1.54}, "bader_charge_e": 0.64, "bader_charges_e": {"Ir1": 0.52, "C2": 0.02, "C6": -0.02, "C9": -0.05, "C10": -0.09, "C12": -0.07, "C14": -0.1, "C16": -0.09, "C18": -0.1, "C20": -0.09, "C22": 0.05, "C25": 0.06, "C28": -0.09, "C30": -0.07, "C32": 0.06, "C35": 0.05}, "work_function_eV": {"the_layer_alone": 6.26, "with_it": 4.45}, "wavenumbers_cm-1": "612i 17 27 33 40 55 72 76 96 136 149 164 179 199 233 239 247 254 281 304 320 375 381 402 452 470 498 507 557 578 592 667 679 683 774 783 800 803 814 818 826 840 860 865 874 881 884 890 917 927 952 967 970 978 993 996 1018 1029 1054 1058 1077 1093 1142 1153 1167 1187 1194 1211 1219 1228 1258 1282 1286 1301 1310 1318 1334 1341 1345 1348 1353 1397 1400 1403 1416 1424 1426 1440 1453 1464 1500 2897 2915 2921 2948 2954 2954 2956 2958 2971 2985 2991 2993 3009 3023 3043 3060 3127 3146 3150 3162", "to_the_nearest_spectators_Å": ["H19–O(l) 2.13", "H8–O(l) 2.36", "H11–O(l) 2.43"], "structure_Å": "Ir1 0.00 0.00 5.04; C2 -1.54 -3.66 3.46; H3 -1.21 -4.14 2.52; H4 -0.72 -3.72 4.18; H5 -2.39 -4.27 3.81; C6 -1.99 -2.26 3.22; H7 -2.82 -2.11 2.52; H8 -1.16 -1.83 1.76; C9 -1.86 -1.26 4.22; C10 -2.11 0.16 4.09; H11 -2.34 0.66 3.15; C12 -2.09 0.76 5.37; H13 -2.32 1.80 5.60; C14 -1.74 -0.27 6.33; H15 -1.69 -0.16 7.41; C16 -1.54 -1.49 5.62; H17 -1.32 -2.46 6.06; C18 1.30 1.21 3.77; H19 0.65 1.76 3.08; C20 1.52 -0.16 3.50; H21 1.00 -0.58 2.63; C22 2.72 -0.95 3.98; H23 2.52 -2.01 3.75; H24 3.61 -0.67 3.38; C25 2.97 -0.78 5.48; H26 3.43 -1.70 5.87; H27 3.70 0.02 5.67; C28 1.68 -0.50 6.24; H29 1.41 -1.26 6.98; C30 1.24 0.84 6.52; H31 0.67 0.99 7.45; C32 1.95 2.10 6.05; H33 1.28 2.95 6.24; H34 2.86 2.27 6.66; C35 2.29 2.06 4.55; H36 2.28 3.08 4.14; H37 3.31 1.67 4.38; Ir(s) -1.07 -1.33 0.12; O(l) 0.36 2.82 1.26; O(l) -1.07 0.44 1.12; O(l) -3.88 0.49 1.27"}}, "notes": ["Ir(EtCp)(cod)* is bound differently on the clean face (C to 1 Ir), so the two faces' values are of unlike states.", "In RPBE the reactant lies above the free molecule at this structure, so barriers and rates from that state mean little there."], "doubts": ["Some of these results are doubtful; see the notes after them."], "notes_on_the_results": {"doubts": ["Ir(EtCp)(cod)* has no bond to the surface, but a Bader charge of +0.52 e in rev-vdW-DF2. The energy of such a transfer of charge depends on the cell's area, and these functionals tend to overstate it."]}, "run_times": ["a search for a fragment's layers with the learned potential PET-MAD (179 atoms): 2,130 s on 16 vCPUs (AMD EPYC).", "anneals by molecular dynamics, and relaxations with a learned potential, and not DFT (162 atoms): 146 s on one shared H100.", "relaxations with a learned potential, and not DFT (162 atoms): 1 s on one shared H100.", "rev-vdW-DF2 relaxation of a slab in our DFT code, 4 runs (162 atoms): 179 to 242 s each on 16 vCPUs (AMD EPYC).", "a run of our DFT code that needed more memory, 3 runs (162 to 199 atoms): 199 to 357 s each on 16 vCPUs (AMD EPYC).", "rev-vdW-DF2 single point on a slab in our DFT code, with a search for lower electronic states, 3 runs (162 to 199 atoms): 723 to 3,202 s each on 32 vCPUs (AMD EPYC, Intel Xeon).", "a search for a fragment's poses with the learned potential PET-MAD (187 atoms): 888 s on 16 vCPUs (AMD EPYC).", "a search for a step's saddles with the learned potential PET-MAD, 2 runs (187 to 199 atoms): 1,340 to 5,874 s each on 16 vCPUs (AMD EPYC, Intel Xeon).", "a search for a fragment's poses among spectators with the learned potential PET-MAD (199 atoms): 692 s on 16 vCPUs (AMD EPYC).", "rev-vdW-DF2 search for a saddle and its ends in our DFT code, with the learned potential PET-MAD choosing the steps (199 atoms): 10,950 s on 16 vCPUs (Intel Xeon).", "r²SCAN+rVV10 single point on a slab in our DFT code, with a search for lower electronic states, 2 runs (162 to 199 atoms): 968 to 1,703 s each on 16 vCPUs (AMD EPYC, Intel Xeon).", "optB88-vdW single point on a slab in our DFT code, with a search for lower electronic states, 2 runs (162 to 199 atoms): 267 to 448 s each on 16 vCPUs (AMD EPYC).", "RPBE single point on a slab in our DFT code, with a search for lower electronic states, 2 runs (162 to 199 atoms): 201 to 937 s each on 16 vCPUs (AMD EPYC, Intel Xeon).", "rev-vdW-DF2 single point on a slab in our DFT code, with a search for lower electronic states (162 atoms): 91 s on 16 vCPUs (AMD EPYC).", "rev-vdW-DF2 force constants of an adsorbate by finite differences in our DFT code, 7 runs (199 atoms): 1,820 to 5,328 s each on 16 vCPUs (AMD EPYC, Intel Xeon)."]}